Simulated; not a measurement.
{"formula": "NbPd2Pt3", "space_group": "P2_1/m", "property": "plasma frequency and Fermi velocity", "method": {"name": "r²SCAN", "program": "The DFT code and BoltzTraP2 26.3.1", "known_error": "In our tests on 28 metals, its plasma frequencies missed the measured ones by 13% in the median and were mostly too high, most of all in the magnets Fe and FeSn, at 1.7 and 2.6 times the measured."}, "notes": ["BoltzTraP2 interpolated the bands from 801 irreducible k-points. The sums over the Fermi surface are at 300 K, without spin–orbit coupling. The plasma frequency is Drude's, unscreened. All electrons are taken to have one mean free path λ, which isn't calculated. Correlations that make electrons heavier are left out."], "structure": {"cell": {"a": 5.614, "b": 3.913, "c": 8.387, "beta": 90.32}, "sites": [["Nb", "2e", 0.1304, 0.25, 0.2535], ["Pd", "2e", 0.1241, 0.25, 0.9187], ["Pd", "2e", 0.6257, 0.25, 0.5872], ["Pt", "2e", 0.1205, 0.25, 0.5858], ["Pt", "2e", 0.6319, 0.25, 0.9083], ["Pt", "2e", 0.6323, 0.25, 0.2475]], "relaxed_in": "r²SCAN", "starting_structure": "a calculated one from the Alexandria database"}, "values": {"plasma_frequency_eV": 3.88, "rms_fermi_velocity_1e5_m_per_s": 4.04, "resistivity_times_mean_free_path_1e-16_ohm_m2": 13.8, "lowest_plasma_frequency_eV": 3.56, "highest_plasma_frequency_eV": 4.35, "resistivity_times_mean_free_path_along_best_axis_1e-16_ohm_m2": 11.1, "resistivity_times_mean_free_path_along_worst_axis_1e-16_ohm_m2": 16.4}, "ground_state": {"method": "r²SCAN", "program": "dft", "energy_above_hull_meV_per_atom": 14, "magnetic_order": "none"}, "notes_on_the_results": {"notes": ["The plasma frequency is 4.35 eV at 2° from the normal to the ab plane, 3.69 at 2° from a and 3.56 along b, with a root mean square of 3.88. On their own k-mesh, these sums have 0.54 states per eV and atom at the Fermi level.", "The resistivity times λ is 11.1 × 10⁻¹⁶ Ω m² at 3° from the normal to the ab plane, 15.2 along b and 16.4 at 3° from a, with a harmonic mean of 13.8."]}, "run_times": {"this_property": ["r²SCAN single point with band energies, 5 runs (12 atoms, 252 k-points): from 15 s (bands at 118 k-points) to 34 s (bands at 801 k-points) on 16 vCPUs (AMD EPYC), summing to 2.1 min.", "BoltzTraP2, band interpolation and Boltzmann transport, 3 runs (12 atoms, 8 bands): from 4 s (118 irreducible k-points) to 7 s (801 irreducible k-points) on 4 vCPUs (AMD EPYC), summing to 15 s.", "Together these used 34 vCPU-minutes."]}}